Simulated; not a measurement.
{"formula": "NiCu4Al5", "space_group": "C2/m", "property": "Bader charges", "method": {"name": "r²SCAN, with Bader's analysis of the density", "program": "our DFT code", "known_error": "In our tests on over 100 crystals, our DFT code's and VASP's mean charges of an element differed by 0.01 e in the median, and by about 0.3 e at most, in perchlorates, where our DFT code's match a calculation with all the electrons."}, "notes": ["Sites are numbered by element in the order of the structure's list, and are given only where an element's atoms differ by 0.05 e or more.", "A Bader charge is not an oxidation state: in a salt it's usually smaller, and in an alloy it also counts how the atoms share the space.", "Our own script averages the atoms' charges, and gives any maximum of the density on a bond between two like atoms of a non-metal or metalloid to those atoms.", "Electrons between the atoms, as in an electride, count as an atom's unless the density has a maximum there."], "values": {"mean_charges_e": {"Ni": -1.91, "Cu": -1.45, "Al": 1.54}, "charges_of_unlike_sites_e": {"Cu1": -1.26, "Cu2": -1.64, "Al1": 1.46, "Al2": 1.48, "Al3": 1.65}, "mean_basin_volumes_Å3": {"Ni": 19.7, "Cu": 18.0, "Al": 8.5}}, "structure": {"cell": {"a": 11.902, "b": 4.015, "c": 6.746, "beta": 123.59}, "sites": [["Ni", "2a", 0, 0, 0], ["Cu", "4i", 0.1129, 0, 0.4481], ["Cu", "4i", 0.2597, 0, 0.2784], ["Al", "2d", 0, 0.5, 0.5], ["Al", "4i", 0.1482, 0, 0.8511], ["Al", "4i", 0.3816, 0, 0.7765]], "relaxed_in": "r²SCAN", "starting_structure": "a calculated one, made by putting other elements into a structure from the Materials Project or the Crystallography Open Database and relaxing it with the learned potential PET-OMat"}, "ground_state": {"method": "r²SCAN", "program": "our DFT code", "energy_above_hull_meV_per_atom": 31, "magnetic_order": "none"}, "run_times": {"this_property": ["Our DFT code, r²SCAN single point with Bader charges (10 atoms, 675 k-points): 24 s on 16 vCPUs (AMD EPYC)."]}}